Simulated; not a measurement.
{"material": "amorphous SiO₂/largely crystalline HfO₂ with an oxide layer of 75% Ti and 25% Ce", "family": "dipole layers between amorphous silica and largely crystalline hafnia", "design": {"dopant": "Ti", "codopant": "Ce", "share": 25}, "added_cations_1e14_per_cm2": {"Ce": 1.81, "Ti": 5.44}, "method": "Learned potentials made this structure. NEP89 quenched the two films, and PET-MAD relaxed them, and then, with every mass set to 25 u, melted the middle of the stack at 5000 K, held it at 3200 K for 4.5 ps, cooled it to 1400 K in 9 ps and then to 100 K, and relaxed it. r²SCAN at 500 eV (PAW, Γ point, dipole correction) then relaxed it for up to 12 steps, towards 0.12 eV/Å. Atoms tagged 0 stayed where the potentials put them, and those tagged 2 moved as one body. The undoped stacks' and crystalline oxides' values were calculated beforehand in the DFT code, with the same PAW files. A threshold shift is the vacuum step of a blank, which is the same stack with a layer of HfO₂, less this stack's.", "check_against_measurements": "This method missed its check: for six elements, differences between mean shifts were 0.32 V off, where 0.25 was allowed and predicting no change gives 0.44. That supports a large change's direction, and not its size. The other quantities are unchecked. No measured shift was compared for Ce. Measured with Ti alone, in other stacks: about +0.25 V for 1 nm of its oxide (Maeng et al., Applied Physics Letters 96, 082905, 2010).", "limits": "There is no silicon channel, gate metal or fixed charge, and the layer was put at the interface by hand. The potentials have no explicit long-range electrostatics. PET-MAD's energies favour large dipoles more than r²SCAN's do, so it probably exaggerates differences between layers. The slab's free faces can set its gap. The melt's height is fixed by an assumed volume for each oxide, which the added thickness mostly repeats.", "note": "This is one small glass. Its step scatters from glass to glass by 0.6 to 1.2 V, depending on the layer, so only the mean of many is a prediction. A state's shares are as the DFT code divides it among the atoms, and another division would give other shares.", "zero_of_the_shifts": "The blank only adds HfO₂ to HfO₂, which should shift nothing, yet its vacuum step lies 0.26 ± 0.05 V from that of the stack with no layer, for an unknown cause. So the zero of these shifts is unsure by about that much, and those from the blank were mostly more negative than the measured ones.", "threshold_shift_of_all_cells_V": {"mean": -0.278, "standard_error": 0.061, "cells": 122, "mean_from_the_stack_with_no_layer": -0.015}, "r2SCAN": {"vacuum_step_hafnia_less_silica_eV": -2.195, "slab_gap_eV": 1.766, "highest_filled_state_shares": {"O": 0.94, "Si": 0.01, "Hf": 0.03, "Ce": 0.0, "Ti": 0.02}, "lowest_empty_state_shares": {"O": 0.03, "Si": 0.0, "Hf": 0.0, "Ce": 0.97, "Ti": 0.0}, "threshold_shift_V": 1.093, "largest_force_left_eV_per_angstrom": 0.093, "dopants": {"Ce": {"effective_coordination_number": 4.16, "oxygen_bond_angstrom": 2.182, "share_of_its_oxygens_on_Si": 0.78, "share_of_its_oxygens_on_Hf": 0.22}, "Ti": {"effective_coordination_number": 4.41, "oxygen_bond_angstrom": 1.873, "share_of_its_oxygens_on_Si": 0.32, "share_of_its_oxygens_on_Hf": 0.5}}, "Si_O_Si_bridges": 40, "oxygens_on_one_Si": 16, "O_O_bonds": 0}, "structure_from_the_learned_potentials": {"cell_angstrom": [10.5, 10.5, 29.0], "elements": "O Si O Si O O Si Si O Si O Si O O O O Si O O O O Si Si O O O Si O O O O O Si O O O O Si O O O O Si O O Si Si Si O O O Si O O Si O O O O O O Si Si O O O O O Si Si Si Si O O O O O Hf O Hf O Hf O O O O Hf O O O Hf O O O Hf Hf O O O O O Hf O O O Hf O O O O O Hf Hf Hf Hf Hf Hf O O Hf O O O O Hf Hf O Hf O O Hf O Hf O O O O Hf Hf Hf O O O O O Ce O O Ti O O Ti O Ce O O O Ti Ti Ti O O O O Ti O O O", "tags": "110001111000001110101000011001101010100010010100000011001001111111111100121211121111221212211211111221221222122112122122212212122222111122121211111111111111111111111111", "positions_angstrom": [[1.932, 2.758, 19.86], [7.238, 3.752, 10.869], [5.775, 4.204, 5.517], [0.482, 7.724, 6.16], [7.397, 4.171, 7.527], [2.782, 3.4, 9.89], [7.61, 10.169, 11.594], [5.087, 1.173, 12.898], [7.121, 5.214, 10.198], [7.151, 4.893, 6.08], [1.87, 5.605, 8.396], [2.647, 4.184, 8.406], [4.549, 8.046, 6.418], [10.038, 4.964, 7.392], [7.038, 2.688, 9.642], [9.175, 5.254, 13.647], [6.384, 6.553, 9.772], [0.224, 9.252, 5.616], [7.591, 7.63, 9.621], [6.677, 8.81, 7.531], [6.055, 3.671, 11.969], [1.114, 0.074, 6.068], [10.056, 5.0, 5.76], [2.691, 8.866, 8.321], [0.391, 0.531, 7.437], [0.598, 4.787, 12.114], [0.561, 9.203, 14.927], [0.072, 7.45, 7.736], [1.223, 1.496, 5.287], [10.33, 6.207, 9.943], [1.296, 1.559, 11.424], [8.544, 4.627, 5.256], [2.554, 9.712, 9.707], [0.797, 4.043, 5.28], [6.284, 5.985, 13.525], [3.434, 2.932, 5.572], [7.12, 10.134, 10.021], [5.918, 7.465, 7.049], [4.088, 4.281, 7.67], [10.306, 6.548, 5.278], [1.854, 9.314, 16.05], [8.363, 1.619, 7.622], [0.286, 5.98, 8.416], [7.251, 3.858, 14.77], [2.669, 10.062, 6.122], [8.464, 4.887, 15.065], [9.507, 0.617, 8.244], [7.537, 9.067, 8.877], [5.611, 6.534, 8.342], [2.092, 7.518, 6.108], [8.942, 9.605, 8.349], [4.738, 3.371, 6.474], [9.256, 0.026, 11.72], [9.951, 1.254, 9.646], [7.131, 2.637, 8.011], [1.788, 3.089, 7.534], [9.329, 4.108, 16.196], [5.706, 2.26, 7.244], [6.842, 6.506, 6.112], [10.484, 8.338, 18.227], [3.659, 9.102, 10.719], [0.13, 0.505, 10.904], [3.945, 7.706, 11.494], [5.278, 6.977, 10.876], [2.595, 6.84, 11.415], [1.029, 9.656, 10.424], [0.358, 0.266, 14.568], [2.917, 0.784, 9.545], [2.765, 1.953, 10.698], [9.802, 4.035, 12.701], [1.808, 2.898, 5.896], [3.081, 8.616, 6.756], [6.78, 8.559, 14.884], [1.955, 9.039, 23.74], [5.552, 0.753, 16.462], [5.456, 9.037, 23.736], [5.397, 7.984, 19.341], [0.198, 6.851, 19.612], [7.522, 8.227, 17.803], [3.706, 2.639, 23.302], [3.597, 2.91, 18.005], [3.654, 1.553, 19.546], [9.679, 8.748, 15.711], [0.033, 0.292, 18.053], [3.708, 4.109, 21.911], [7.208, 4.108, 21.92], [5.43, 4.143, 18.267], [1.964, 6.596, 23.684], [2.195, 7.979, 19.306], [0.205, 4.112, 21.923], [7.205, 2.635, 23.306], [0.221, 2.92, 17.986], [5.431, 0.235, 19.946], [8.955, 6.595, 23.691], [3.764, 6.749, 19.638], [0.197, 1.644, 19.614], [7.46, 0.102, 18.245], [10.2, 2.856, 13.718], [1.944, 5.542, 20.082], [1.959, 3.788, 23.732], [7.21, 1.383, 21.72], [5.598, 9.633, 18.06], [3.714, 6.637, 21.726], [0.198, 1.386, 21.725], [8.826, 8.098, 19.975], [5.458, 5.226, 22.208], [0.203, 9.357, 21.926], [7.209, 6.635, 21.729], [0.196, 5.477, 18.184], [3.704, 9.357, 21.919], [8.954, 3.786, 23.74], [8.991, 4.224, 18.273], [1.928, 4.202, 18.333], [3.707, 7.888, 23.313], [1.693, 9.56, 18.164], [0.205, 7.891, 23.32], [8.956, 5.227, 22.216], [1.852, 0.209, 20.0], [5.457, 1.343, 23.672], [7.206, 7.887, 23.316], [3.705, 1.382, 21.72], [4.604, 8.784, 16.613], [7.208, 9.355, 21.922], [5.457, 6.593, 23.686], [3.842, 10.37, 15.632], [0.204, 2.639, 23.31], [2.761, 1.632, 15.567], [5.457, 10.471, 22.203], [0.208, 6.638, 21.734], [8.954, 9.038, 23.744], [1.954, 10.474, 22.209], [5.453, 3.785, 23.733], [7.18, 6.823, 19.567], [3.733, 5.452, 18.149], [8.317, 1.496, 15.712], [1.96, 4.105, 16.274], [1.954, 1.347, 23.677], [8.954, 10.475, 22.21], [7.198, 1.614, 19.574], [1.959, 5.228, 22.21], [3.538, 0.073, 18.07], [8.952, 1.344, 23.683], [8.908, 2.784, 19.758], [5.494, 5.513, 20.095], [4.443, 8.001, 13.004], [0.56, 6.854, 11.876], [3.886, 4.215, 14.091], [3.983, 1.763, 11.796], [8.992, 9.465, 18.716], [5.454, 2.736, 19.738], [0.774, 8.204, 13.669], [6.211, 7.761, 13.329], [5.249, 3.726, 16.297], [0.047, 2.06, 15.611], [9.034, 0.236, 20.128], [7.187, 2.838, 17.803], [7.189, 5.362, 18.181], [5.646, 4.208, 13.681], [3.467, 3.324, 15.693], [6.721, 2.163, 15.892], [7.411, 8.687, 12.241], [6.521, 0.687, 12.249], [4.372, 10.493, 13.752], [8.965, 5.551, 20.026], [8.059, 8.03, 15.995], [5.549, 2.201, 14.108], [8.093, 6.29, 15.756], [8.695, 3.581, 11.59]]}, "structure_after_r2SCAN": {"cell_angstrom": [10.5, 10.5, 29.0], "elements": "O Si O Si O O Si Si O Si O Si O O O O Si O O O O Si Si O O O Si O O O O O Si O O O O Si O O O O Si O O Si Si Si O O O Si O O Si O O O O O O Si Si O O O O O Si Si Si Si O O O O O Hf O Hf O Hf O O O O Hf O O O Hf O O O Hf Hf O O O O O Hf O O O Hf O O O O O Hf Hf Hf Hf Hf Hf O O Hf O O O O Hf Hf O Hf O O Hf O Hf O O O O Hf Hf Hf O O O O O Ce O O Ti O O Ti O Ce O O O Ti Ti Ti O O O O Ti O O O", "tags": "110001111000001110101000011001101010100010010100000011001001111111111100121211121111221212211211111221221222122112122122212212122222111122121211111111111111111111111111", "positions_angstrom": [[1.821, 2.808, 19.608], [7.187, 3.748, 10.816], [5.775, 4.204, 5.517], [0.482, 7.724, 6.16], [7.397, 4.171, 7.527], [2.764, 3.418, 9.887], [7.598, 10.185, 11.56], [5.076, 1.182, 12.774], [7.088, 5.231, 10.204], [7.151, 4.893, 6.08], [1.87, 5.605, 8.396], [2.647, 4.184, 8.406], [4.549, 8.046, 6.418], [10.038, 4.964, 7.392], [6.964, 2.677, 9.622], [9.19, 5.216, 13.426], [6.387, 6.582, 9.766], [0.224, 9.252, 5.616], [7.612, 7.632, 9.616], [6.677, 8.81, 7.531], [6.018, 3.67, 11.925], [1.114, 0.074, 6.068], [10.056, 5.0, 5.76], [2.691, 8.866, 8.321], [0.391, 0.531, 7.437], [0.635, 4.616, 11.952], [0.478, 9.208, 14.735], [0.072, 7.45, 7.736], [1.223, 1.496, 5.287], [10.27, 6.171, 9.924], [1.291, 1.547, 11.404], [8.544, 4.627, 5.256], [2.529, 9.73, 9.682], [0.797, 4.043, 5.28], [6.207, 5.989, 13.451], [3.434, 2.932, 5.572], [7.09, 10.142, 9.997], [5.918, 7.465, 7.049], [4.088, 4.281, 7.67], [10.306, 6.548, 5.278], [1.738, 9.351, 15.862], [8.363, 1.619, 7.622], [0.286, 5.98, 8.416], [7.211, 3.843, 14.577], [2.669, 10.062, 6.122], [8.436, 4.864, 14.83], [9.507, 0.617, 8.244], [7.537, 9.067, 8.877], [5.611, 6.534, 8.342], [2.092, 7.518, 6.108], [8.942, 9.605, 8.349], [4.738, 3.371, 6.474], [9.242, 0.009, 11.692], [9.941, 1.266, 9.644], [7.131, 2.637, 8.011], [1.788, 3.089, 7.534], [9.279, 4.084, 15.971], [5.706, 2.26, 7.244], [6.842, 6.506, 6.112], [10.363, 8.386, 18.012], [3.622, 9.137, 10.72], [0.119, 0.496, 10.887], [3.896, 7.715, 11.436], [5.311, 7.076, 10.89], [2.597, 6.801, 11.254], [1.007, 9.66, 10.383], [0.284, 0.249, 14.303], [2.881, 0.8, 9.493], [2.734, 1.959, 10.649], [9.796, 3.949, 12.521], [1.808, 2.898, 5.896], [3.081, 8.616, 6.756], [6.637, 8.536, 14.786], [1.817, 9.103, 23.481], [5.42, 0.773, 16.278], [5.317, 9.101, 23.476], [5.276, 8.024, 19.111], [0.083, 6.888, 19.359], [7.421, 8.238, 17.588], [3.568, 2.704, 23.043], [3.488, 2.957, 17.74], [3.538, 1.616, 19.292], [9.574, 8.799, 15.493], [-0.078, 0.344, 17.786], [3.57, 4.173, 21.652], [7.069, 4.172, 21.661], [5.303, 4.203, 17.994], [1.826, 6.66, 23.425], [2.069, 8.018, 19.076], [0.067, 4.176, 21.664], [7.067, 2.699, 23.047], [0.114, 2.965, 17.763], [5.303, 0.291, 19.7], [8.817, 6.659, 23.432], [3.642, 6.795, 19.379], [0.076, 1.691, 19.362], [7.337, 0.129, 18.014], [10.107, 2.784, 13.571], [1.815, 5.586, 19.823], [1.821, 3.852, 23.472], [7.071, 1.447, 21.461], [5.468, 9.672, 17.833], [3.576, 6.702, 21.466], [0.06, 1.45, 21.466], [8.688, 8.152, 19.757], [5.32, 5.291, 21.949], [0.065, 9.422, 21.667], [7.07, 6.7, 21.47], [0.072, 5.526, 17.929], [3.566, 9.422, 21.66], [8.815, 3.851, 23.48], [8.873, 4.269, 18.02], [1.808, 4.247, 18.078], [3.569, 7.953, 23.053], [1.578, 9.603, 17.952], [0.067, 7.955, 23.06], [8.817, 5.292, 21.956], [1.709, 0.258, 19.756], [5.318, 1.408, 23.413], [7.067, 7.952, 23.057], [3.566, 1.447, 21.461], [4.449, 8.798, 16.425], [7.069, 9.419, 21.662], [5.319, 6.658, 23.426], [3.73, 10.381, 15.416], [0.066, 2.704, 23.051], [2.635, 1.632, 15.343], [5.318, 10.535, 21.944], [0.069, 6.702, 21.475], [8.815, 9.103, 23.485], [1.816, 10.539, 21.949], [5.315, 3.85, 23.473], [7.054, 6.862, 19.312], [3.604, 5.505, 17.888], [8.205, 1.466, 15.509], [1.839, 4.127, 16.024], [1.816, 1.412, 23.417], [8.816, 10.539, 21.95], [7.067, 1.663, 19.317], [1.82, 5.292, 21.95], [3.409, 0.122, 17.846], [8.813, 1.409, 23.424], [8.773, 2.834, 19.495], [5.363, 5.552, 19.827], [4.297, 7.946, 12.989], [0.579, 6.721, 11.834], [3.736, 4.214, 13.854], [3.981, 1.778, 11.702], [8.862, 9.494, 18.492], [5.329, 2.792, 19.474], [0.757, 8.157, 13.545], [6.09, 7.756, 13.21], [5.131, 3.83, 16.003], [-0.038, 1.997, 15.448], [8.916, 0.295, 19.873], [7.048, 2.878, 17.551], [7.068, 5.409, 17.913], [5.538, 4.242, 13.594], [3.338, 3.342, 15.448], [6.627, 2.163, 15.687], [7.344, 8.721, 12.216], [6.554, 0.758, 12.2], [4.376, 10.458, 13.577], [8.835, 5.602, 19.764], [7.98, 8.015, 15.8], [5.437, 2.208, 14.013], [8.109, 6.283, 15.515], [8.668, 3.519, 11.446]]}, "run_times": ["melt and quench of 2 cells with the learned potential PET-MAD, 64 runs (168 atoms): 2,931 to 5,860 s each on 4 vCPUs (AMD EPYC).", "r²SCAN relaxation, 128 runs (168 atoms): 215 to 11,271 s each on 16 vCPUs (AMD EPYC, Intel Xeon).", "HSE06 single point, 4 runs (168 atoms): 455 to 694 s each on 16 vCPUs (AMD EPYC)."]}